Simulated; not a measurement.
{"formula": "Ba3CrTa2O9", "space_group": "C2/m", "property": "orbital make-up of the electronic states", "method": {"name": "r²SCAN+U (U = 1 eV on Cr), with Löwdin's projections of the states", "program": "our DFT code", "known_error": "In our tests on eleven compounds of Cr to Ni, VASP's U, which acts on other orbitals than our DFT code's, gave the d states 1 to 9 points more of the valence edge, in one made the lowest empty state another band's, and moved the d states' centre up by up to 0.4 eV and the anion's p down by up to 0.6 in the five where those were compared, while another choice of orbitals often changes a share by 10 to 60% of itself."}, "notes": ["Our DFT code projects the states on free atoms' orbitals, made orthogonal by Löwdin's method, and our own script averages over energy, so counts and shares are approximate.", "A shell's centre is the mean energy of the middle 80% of its filled states, over all its element's atoms, and its marks are the means around their 10% and 90% points. Its count includes its share of the bonds, so a formally empty shell has one too.", "What a shell has below the lowest energy that is counted, as in the 2s bands of N, O and F, is left out, so its count can be short.", "Energies are from the valence-band top, and states are counted down to −12 eV, or −17 for Ba 5p. A shell may have gaps between its marks, so its centre is a mean and needn't be a level. Weight in a distant band can pull a mark far out, and the centre too.", "The U lowers the filled states of the shell that it acts on and raises the empty ones, so these figures depend on its size.", "The shares of the highest filled and the lowest empty state are means over any states that are degenerate with them. Those within 0.3 eV can differ, since a flatter band nearby can outweigh that state.", "The rest of the states lies in shells that aren't named, such as most elements' outer s, or in no orbital, as between the atoms. Most metals' empty p shells aren't projected on, so their neighbours' counts and shares take in part of that weight.", "The empty d shell of Ba is projected on for the shares, and not for the counts.", "The d shell of Ba is wide enough to take in part of the neighbours' states, so its weight in the filled states can be too high.", "These states are calculated without spin–orbit coupling, which would split Ba 5p and Ta 5d.", "The remaining notes are on the crystal's structure and ground state.", "In our tests on oxides, the gap in r²SCAN with a U missed measured ones by 0.5 eV on average, and was about as often too wide as too narrow.", "r²SCAN+U can choose the wrong magnetic order, or give one to a crystal that really has none.", "With a U, an order of the d orbitals can distort a crystal far more than it really does."], "caution": "The crystal's structure or ground state is in some doubt; see the notes after the results.", "values": {"filled_shells": {"Ba 5p": {"electrons_per_atom": 5.9, "centre_eV": -13.18, "lower_mark_eV": -13.5, "upper_mark_eV": -11.9}, "Cr 3d": {"electrons_per_atom": 4.4, "centre_eV": -2.06, "lower_mark_eV": -5.6, "upper_mark_eV": -0.1}, "Ta 5d": {"electrons_per_atom": 2.4, "centre_eV": -6.05, "lower_mark_eV": -7.2, "upper_mark_eV": -4.7}, "O 2p": {"electrons_per_atom": 5.0, "centre_eV": -4.72, "lower_mark_eV": -6.7, "upper_mark_eV": -3.3}}, "shares_within_0.3_eV_of_the_valence_band_top_percent": {"Cr 3d": 74, "O 2p": 15, "Ta 5d": 3, "Ba 5d": 1, "the rest": 8}, "shares_within_0.3_eV_of_the_conduction_band_bottom_percent": {"Ta 5d": 66, "O 2p": 14, "Ba 5d": 9, "Cr 3d": 7, "the rest": 4}, "shares_of_the_highest_filled_state_percent": {"Cr 3d": 73, "O 2p": 16, "Ta 5d": 2, "the rest": 8}, "shares_of_the_lowest_empty_state_percent": {"Ta 5d": 62, "O 2p": 14, "Cr 3d": 10, "Ba 5d": 9, "the rest": 6}}, "structure": {"cell": {"a": 10.263, "b": 5.708, "c": 7.174, "beta": 93.49}, "sites": [["Ba", "2a", 0, 0, 0], ["Ba", "4i", 0.3308, 0, 0.6629], ["Cr", "2c", 0, 0, 0.5], ["Ta", "4i", 0.3385, 0, 0.1735], ["O", "2b", 0, 0.5, 0], ["O", "4e", 0.25, 0.25, 0], ["O", "4i", 0.1892, 0, 0.3179], ["O", "8j", 0.0769, 0.2537, 0.6778]], "relaxed_in": "r²SCAN+U (U = 1 eV on Cr)", "starting_structure": "a calculated one from the Open Quantum Materials Database"}, "ground_state": {"method": "r²SCAN+U", "program": "our DFT code", "energy_above_hull_meV_per_atom": 14, "magnetic_order": "antiferromagnetic"}, "notes_on_the_results": {"notes": ["The highest energy at which Ba 5p holds most of the states is −12.81 eV, and the next band begins 5.05 eV above that.", "The remaining notes are on the crystal's structure and ground state.", "The crystal's relaxation began in space group P-3m1 with 15 atoms in the primitive cell, and didn't keep that symmetry.", "The lowest calculated mixture of competing phases rests on the fitted energy of Cr, with which that metal's compounds are usually off by 0.1 eV for each of its atoms, and seldom by over 0.3. Alloys and other metal-rich compounds of Cr are left out in r²SCAN+U, and one of them might lower the mixture.", "The electrons with a U may settle in several states, and this is the lowest that a search found in this cell."]}, "run_times": {"this_property": ["Our DFT code, r²SCAN+U single point with density of states, 2 runs (30 atoms, 60 k-points, 480-point k-mesh for the density of states, spin-polarised): 4.4 to 5.7 min each on 16 vCPUs (AMD EPYC).", "Of these, the runs added for the analysis of the shells (methods run: r²SCAN+U) used 70 vCPU-minutes.", "Of these, the runs added for the analysis of the band edges (methods run: r²SCAN+U) used 92 vCPU-minutes.", "A calculation may also rest on runs that weren't added for it."]}}